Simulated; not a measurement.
{"material": "amorphous Al oxynitride with 43% N", "nominal_atomic_percent": {"Al": 44.75, "N": 23.76, "O": 31.49}, "how_its_cells_were_made": "The learned potential PET-MAD-S 1.6 cooled 6 melts of about 98 atoms (starting temperature 3400 to 4100 K) at 76 to 270 K/ps, with its pressure corrected to DFT's, to 45% of their starting temperature, and then to 300 K in a few ps. VASP, in r²SCAN+rVV10 without spin, then relaxed each glass's atoms and volume at 0 K. Springs kept the hot anions from pairing. So fast a quench leaves more disorder than a real glass has, and the composition may really crystallise or unmix.", "cell": "Number 1 of 6. One cell's values scatter about the glass's.", "atoms_in_the_cell": {"Al": 43, "N": 23, "O": 30}, "structure": {"method": "A learned potential's quench, last relaxed in r²SCAN+rVV10 by our DFT code.", "cubic_cell_side_angstrom": 10.188, "positions_angstrom": {"Al": [[9.57, 0.78, 9.31], [0.1, 7.93, 9.83], [0.82, 3.43, 8.66], [7.59, 8.41, 8.63], [8.4, 7.74, 2.11], [0.54, 4.21, 3.39], [1.27, 2.43, 1.07], [3.59, 2.2, 8.99], [1.63, 8.87, 4.85], [7.64, 4.37, 4.73], [6.72, 0.33, 2.2], [3.91, 4.3, 1.22], [5.82, 4.37, 8.92], [5.34, 5.53, 3.81], [3.54, 9.14, 2.73], [3.0, 7.38, 0.52], [4.32, 0.73, 4.34], [1.47, 0.97, 6.93], [2.29, 8.01, 7.67], [4.7, 9.23, 8.8], [2.99, 5.4, 8.7], [2.85, 6.39, 3.59], [7.52, 7.36, 5.44], [6.62, 10.03, 6.41], [6.97, 4.8, 1.74], [5.99, 7.53, 0.92], [8.73, 1.6, 5.21], [8.26, 3.28, 7.61], [4.71, 2.37, 6.69], [8.92, 2.02, 1.89], [9.62, 5.08, 0.91], [0.33, 3.93, 5.86], [1.19, 1.5, 4.04], [4.43, 8.23, 5.64], [8.99, 9.62, 4.14], [8.84, 5.84, 8.1], [0.7, 9.83, 1.83], [3.84, 1.01, 1.18], [3.32, 3.63, 4.38], [6.57, 1.29, 9.21], [9.53, 8.98, 7.03], [4.03, 5.52, 6.4], [9.99, 6.5, 3.94]], "N": [[5.42, 2.61, 8.43], [3.7, 4.73, 2.98], [1.15, 9.25, 6.64], [4.44, 3.86, 5.74], [9.28, 9.21, 8.87], [0.6, 9.93, 3.72], [6.43, 9.83, 8.27], [4.18, 6.57, 4.91], [3.4, 9.35, 4.56], [8.45, 10.1, 5.92], [2.91, 7.58, 2.27], [1.84, 7.91, 9.43], [3.99, 8.5, 7.35], [9.42, 4.81, 4.59], [0.53, 2.59, 2.74], [10.15, 1.03, 0.82], [0.38, 2.01, 5.65], [8.15, 0.99, 3.35], [3.13, 2.63, 0.69], [8.44, 7.38, 7.09], [8.67, 7.79, 3.96], [9.86, 4.27, 7.53], [4.9, 0.38, 2.58]], "O": [[8.26, 6.08, 1.62], [2.44, 0.04, 1.71], [5.65, 4.35, 0.53], [7.79, 2.97, 5.9], [6.98, 7.23, 9.7], [9.92, 8.37, 1.37], [2.97, 1.89, 4.18], [3.19, 5.6, 0.22], [9.67, 6.23, 9.63], [6.75, 5.82, 5.15], [1.34, 7.12, 4.51], [6.57, 4.13, 3.35], [8.25, 1.84, 8.61], [5.47, 1.06, 5.68], [1.72, 4.32, 4.78], [7.46, 4.68, 8.33], [6.2, 8.57, 5.48], [7.08, 1.23, 0.73], [4.2, 0.56, 9.68], [2.53, 3.71, 8.46], [5.86, 6.34, 2.22], [8.43, 3.69, 1.38], [0.75, 1.63, 8.45], [7.02, 8.79, 1.77], [0.47, 5.62, 2.37], [0.54, 3.82, 0.15], [2.42, 6.18, 7.22], [3.16, 1.52, 7.27], [4.57, 8.21, 0.13], [4.68, 5.42, 8.1]]}}, "density": {"method": "The volume that VASP's r²SCAN+rVV10 gave after the learned potential's quench.", "known_error": "It was 4% from the measured density (root mean square) in 45 oxide glasses and dense films.", "g_per_cm3": 3.08}, "thermal_conductivity": {"method": "Calculated by the harmonic theory of Allen and Feldman, in r²SCAN+rVV10 without spin, by our plane-wave PAW DFT code. That relaxed the cell's atoms again at its volume, to 0.003 eV/Å, and found its force constants by perturbation theory, at 500 eV and Γ. They were interpolated to 4×4×4 wavevectors, with the long-ranged forces of the Born charges. A mode's diffusivity sums its couplings to the others by the heat flux, and we gave that sum's delta function a Gaussian's standard deviation of 1.7 meV, which is four spacings of the lower half of the modes. The modes have Bose–Einstein statistics, and the structure is frozen at every temperature. Anharmonicity, the long free paths of sound waves, any electrons' heat and a film's interfaces are left out.", "known_error": "It usually reads low, and it failed its check on films. For about 55 bulk oxide glasses at room temperature, it gave a median 0.8 of the measured value, and 0.65 to 1.1 for eight in ten. About a quarter of those were measured as diffusivities, which we multiplied by our own heat capacities. For 19 oxide and nitride films the median was 0.8 too, but that range was 0.5 to 1.6, and it predicted the changes between one laboratory's films no better than assuming none. In–Zn and In–Ga–Zn oxides read 0.45 to 0.75, and no oxide of Hf or Zr could be checked. Other temperatures are nearly unchecked, and the cold values can be much lower still, as Si₃N₄'s was at 100 K.", "cautions": ["Some of these results are doubtful; see the notes after them."], "at_300_k_w_per_m_k": 1.62, "along_x_y_and_z_at_300_k_w_per_m_k": [1.61, 1.65, 1.61], "by_temperature_w_per_m_k": {"100 K": 0.601, "150 K": 0.977, "200 K": 1.26, "250 K": 1.47, "300 K": 1.62, "400 K": 1.81, "500 K": 1.92, "600 K": 1.99}, "notes_on_the_results": {"cautions": ["In this cell, halving or doubling the Gaussian changes the value at 100 K by 15%."]}}, "dielectric_response": {"method": "Perturbation theory in r²SCAN+rVV10 by our DFT code, on a shifted 2×2×2 mesh, with the ions' part from the harmonic modes at Γ. One soft mode can dominate that part in a cell.", "known_error": "These weren't themselves checked against measurements. In 356 oxide cells both constants were a median 2% above those of a method in VASP, whose static constant erred by about 25% against measured oxides. That one was 1.6 to 1.8 times too high for five of nine films with much La or Zr, and only 0.4 to 0.6 of the four highest measured constants, those of Nb₂O₅, SrTa₂O₆, LaLuO₃ and a bismuth borate.", "electronic_dielectric_constant": 3.43, "static_dielectric_constant": 8.96, "mean_born_charges_e": {"Al": 2.64, "N": -2.3, "O": -2.02}}, "notes_on_the_results": {"remarks": ["1 of the 6 melts showed Bragg peaks at first, and ended amorphous only when cooled again, faster."]}, "run_times": ["r²SCAN+rVV10 relaxation, perturbation theory with a field and Allen–Feldman sums in our DFT code (96 atoms): 347 s on 16 vCPUs (AMD EPYC)."]}